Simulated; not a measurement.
{"material": "amorphous SiO₂/largely crystalline HfO₂ with an oxide layer of 50% Ho and 50% Tl", "family": "dipole layers between amorphous silica and largely crystalline hafnia", "design": {"dopant": "Ho", "codopant": "Tl", "share": 50}, "added_cations_1e14_per_cm2": {"Ho": 3.63, "Tl": 3.63}, "method": "Learned potentials made this structure. NEP89 quenched the two films, and PET-MAD relaxed them, and then, with every mass set to 25 u, melted the middle of the stack at 5000 K, held it at 3200 K for 4.5 ps, cooled it to 1400 K in 9 ps and then to 100 K, and relaxed it. r²SCAN in our DFT code at 500 eV (PAW, Γ point, dipole correction) then relaxed it for up to 12 steps, towards 0.12 eV/Å. Atoms tagged 0 stayed where the potentials put them, and those tagged 2 moved as one body. The undoped stacks' and crystalline oxides' values were calculated beforehand in our DFT code, with the same PAW files. A threshold shift is the vacuum step of a blank, which is the same stack with a layer of HfO₂, less this stack's. The learned potential is poor for open 4f shells, so it melted Y in place of Ho, and only the DFT relaxation tells the two apart. There Ho is trivalent, with its 4f electrons held in the core, so their levels are left out of the gap.", "check_against_measurements": "This method missed its check: for six elements, differences between mean shifts were 0.32 V off, where 0.25 was allowed and predicting no change gives 0.44. That supports a large change's direction, and not its size. The other quantities are unchecked. No measured shift was compared for Ho. No measured shift was compared for Tl.", "limits": "There is no silicon channel, gate metal or fixed charge, and the layer was put at the interface by hand. The potentials have no explicit long-range electrostatics. PET-MAD's energies favour large dipoles more than r²SCAN's do, so it probably exaggerates differences between layers. The slab's free faces can set its gap. The melt's height is fixed by an assumed volume for each oxide, which the added thickness mostly repeats.", "note": "This is one small glass. Its step scatters from glass to glass by 0.6 to 1.2 V, depending on the layer, so only the mean of many is a prediction. A state's shares are as our DFT code divides it among the atoms, and another division would give other shares.", "caution": "Some of these results are doubtful; see the notes after them.", "zero_of_the_shifts": "The blank only adds HfO₂ to HfO₂, which should shift nothing, yet its vacuum step lies 0.26 ± 0.05 V from that of the stack with no layer, for an unknown cause. So the zero of these shifts is unsure by about that much, and those from the blank were mostly more negative than the measured ones.", "threshold_shift_of_all_cells_V": {"mean": -0.807, "standard_error": 0.076, "cells": 126, "mean_from_the_stack_with_no_layer": -0.536}, "r2SCAN": {"vacuum_step_hafnia_less_silica_eV": 0.186, "slab_gap_eV": 2.952, "highest_filled_state_shares": {"Si": 0.0, "O": 0.95, "Hf": 0.04, "Ho": 0.01, "Tl": 0.0}, "lowest_empty_state_shares": {"Si": 0.05, "O": 0.4, "Hf": 0.0, "Ho": 0.0, "Tl": 0.55}, "threshold_shift_V": -2.103, "largest_force_left_eV_per_angstrom": 0.17, "dopants": {"Ho": {"effective_coordination_number": 4.94, "oxygen_bond_angstrom": 2.233, "share_of_its_oxygens_on_Si": 0.42, "share_of_its_oxygens_on_Hf": 0.58}, "Tl": {"effective_coordination_number": 3.19, "oxygen_bond_angstrom": 2.678, "share_of_its_oxygens_on_Si": 0.53, "share_of_its_oxygens_on_Hf": 0.47}}, "Si_O_Si_bridges": 44, "oxygens_on_one_Si": 8, "O_O_bonds": 0}, "structure_from_the_learned_potentials": {"cell_angstrom": [10.5, 10.5, 29.0], "elements": "Si Si O O Si O Si O O O O O Si O O O Si O O O O Si O O Si O O O O O Si O O O O O O Si O O Si O O O Si O O O O O O Si O Si O O O Si O Si Si O Si Si Si Si Si O Si O Si O O O O Hf O Hf O O Hf O O Hf Hf Hf O Hf Hf O Hf O O O O O O O O Hf Hf O O O Hf Hf O Hf O O O O O Hf O O Hf Hf O O O Hf O O O O O Hf O O O Hf Hf O O O O Hf Hf Hf O O O O Ho O O Tl Tl Ho O Tl O O Ho O O Ho Tl O", "tags": "1110110010101001010011110011100110001110111001110010000001111010000001102221222211111211211112222121222122122211211222111121112111222122112121211111111111111111", "positions_angstrom": [[4.153, 7.08, 14.107], [0.462, 4.587, 11.496], [9.105, 7.324, 10.13], [8.092, 8.083, 7.695], [0.211, 2.938, 9.0], [5.31, 6.9, 15.182], [3.524, 4.917, 7.721], [3.116, 3.634, 6.776], [2.102, 9.687, 10.507], [4.098, 6.416, 5.229], [2.043, 4.969, 11.572], [0.769, 2.7, 5.8], [1.804, 10.104, 12.117], [2.774, 8.664, 6.199], [2.64, 6.227, 7.362], [7.518, 1.272, 9.733], [5.498, 5.743, 5.861], [0.249, 4.304, 9.874], [1.29, 6.825, 5.273], [4.812, 10.078, 5.793], [4.274, 8.234, 10.131], [3.38, 4.564, 10.816], [10.304, 5.649, 12.468], [4.419, 0.331, 10.578], [6.309, 0.128, 5.987], [5.06, 5.32, 7.368], [4.798, 7.752, 12.664], [4.498, 5.659, 11.176], [3.22, 4.567, 9.228], [6.863, 2.955, 7.43], [2.055, 2.389, 6.756], [5.211, 2.276, 9.155], [1.46, 8.798, 13.022], [10.346, 6.828, 7.614], [1.585, 2.335, 8.314], [8.13, 5.674, 8.708], [0.405, 0.427, 12.081], [7.295, 1.036, 11.367], [5.962, 1.958, 11.76], [6.619, 6.899, 5.805], [10.143, 1.769, 11.671], [10.246, 1.776, 10.032], [6.573, 7.062, 10.635], [3.594, 10.123, 8.228], [2.75, 7.057, 5.968], [7.947, 4.836, 11.269], [3.698, 3.013, 11.201], [6.933, 10.101, 11.917], [6.418, 1.572, 5.228], [9.166, 7.465, 5.373], [8.594, 1.688, 12.096], [3.431, 10.082, 6.622], [10.021, 4.987, 5.863], [7.791, 7.989, 6.088], [2.642, 0.963, 6.258], [6.151, 4.342, 5.254], [6.517, 0.387, 7.572], [1.716, 8.858, 14.658], [3.1, 5.903, 13.969], [3.585, 9.672, 9.795], [4.755, 1.933, 10.663], [9.66, 3.036, 7.783], [7.865, 6.074, 10.335], [9.029, 7.041, 8.534], [10.364, 6.546, 6.003], [6.956, 3.012, 5.797], [6.589, 1.735, 8.458], [8.534, 3.008, 5.401], [9.867, 3.431, 6.208], [0.307, 3.112, 12.221], [5.055, 7.172, 11.115], [7.341, 9.453, 5.535], [6.142, 7.416, 23.766], [8.534, 9.165, 21.759], [3.334, 0.415, 23.713], [7.607, 2.135, 19.893], [5.813, 2.166, 21.955], [9.951, 0.412, 22.244], [6.141, 0.416, 23.766], [3.284, 9.167, 21.756], [0.53, 7.515, 18.366], [5.718, 2.894, 16.322], [2.017, 0.716, 19.435], [3.767, 2.081, 19.467], [8.572, 5.712, 19.647], [7.285, 9.165, 23.343], [9.841, 7.235, 20.088], [0.47, 2.257, 19.48], [4.7, 7.416, 22.239], [7.765, 4.641, 17.04], [3.039, 9.288, 19.725], [0.765, 7.734, 15.292], [8.302, 8.625, 18.16], [5.813, 5.665, 21.954], [3.284, 2.167, 21.757], [0.892, 0.412, 23.769], [3.284, 5.669, 21.757], [0.583, 2.03, 17.451], [8.582, 3.917, 23.718], [9.584, 3.941, 17.078], [2.037, 5.663, 23.344], [6.141, 3.917, 23.768], [0.562, 9.164, 21.956], [1.838, 7.694, 19.853], [7.287, 5.665, 23.344], [2.037, 2.163, 23.344], [9.899, 3.865, 20.167], [7.286, 2.165, 23.344], [0.892, 3.914, 23.772], [3.332, 3.916, 23.712], [5.642, 9.212, 17.59], [4.572, 7.881, 19.837], [8.534, 2.167, 21.76], [6.529, 8.735, 19.306], [0.291, 9.537, 17.808], [3.334, 7.416, 23.715], [9.949, 7.413, 22.244], [4.701, 3.917, 22.24], [10.324, 4.326, 15.363], [2.135, 3.42, 19.312], [7.747, 0.46, 16.691], [6.048, 4.11, 17.908], [0.562, 5.664, 21.957], [9.842, 0.663, 20.093], [8.843, 2.283, 18.355], [6.997, 6.807, 19.403], [0.561, 2.164, 21.959], [5.797, 0.888, 16.822], [5.843, 2.129, 18.726], [2.906, 9.22, 17.72], [0.893, 7.413, 23.769], [2.038, 9.162, 23.343], [9.95, 3.913, 22.245], [4.527, 3.878, 20.116], [8.583, 7.416, 23.719], [8.583, 0.414, 23.717], [4.509, 0.283, 20.168], [8.983, 10.462, 18.202], [4.701, 0.417, 22.241], [1.856, 0.402, 17.202], [5.812, 9.166, 21.953], [7.34, 0.129, 19.546], [8.534, 5.668, 21.759], [10.0, 5.644, 18.054], [0.931, 5.819, 14.318], [3.639, 1.415, 17.449], [3.051, 0.35, 12.743], [7.795, 4.407, 13.584], [7.734, 8.358, 15.726], [4.158, 7.504, 17.042], [5.282, 0.414, 15.0], [3.685, 2.955, 15.036], [4.639, 5.486, 17.848], [2.118, 6.514, 17.62], [5.051, 10.137, 13.114], [1.62, 10.323, 15.302], [7.227, 4.088, 19.667], [3.033, 5.479, 19.45], [10.112, 9.872, 9.153], [3.343, 8.409, 14.77]]}, "structure_after_r2SCAN": {"cell_angstrom": [10.5, 10.5, 29.0], "elements": "Si Si O O Si O Si O O O O O Si O O O Si O O O O Si O O Si O O O O O Si O O O O O O Si O O Si O O O Si O O O O O O Si O Si O O O Si O Si Si O Si Si Si Si Si O Si O Si O O O O Hf O Hf O O Hf O O Hf Hf Hf O Hf Hf O Hf O O O O O O O O Hf Hf O O O Hf Hf O Hf O O O O O Hf O O Hf Hf O O O Hf O O O O O Hf O O O Hf Hf O O O O Hf Hf Hf O O O O Ho O O Tl Tl Ho O Tl O O Ho O O Ho Tl O", "tags": "1110110010101001010011110011100110001110111001110010000001111010000001102221222211111211211112222121222122122211211222111121112111222122112121211111111111111111", "positions_angstrom": [[4.592, 7.18, 13.934], [0.522, 4.624, 11.496], [9.207, 7.282, 10.121], [8.092, 8.083, 7.695], [0.218, 2.933, 9.011], [5.854, 6.842, 14.829], [3.524, 4.917, 7.721], [3.116, 3.634, 6.776], [2.289, 9.672, 10.608], [4.098, 6.416, 5.229], [2.129, 4.928, 11.606], [0.769, 2.7, 5.8], [2.089, 10.199, 12.208], [2.774, 8.664, 6.199], [2.64, 6.227, 7.362], [7.588, 1.322, 9.689], [5.498, 5.743, 5.861], [0.301, 4.307, 9.874], [1.29, 6.825, 5.273], [4.812, 10.078, 5.793], [4.401, 8.202, 9.949], [3.465, 4.564, 10.814], [10.464, 5.807, 12.401], [4.588, 0.312, 10.5], [6.309, 0.128, 5.987], [5.06, 5.32, 7.368], [5.054, 7.867, 12.466], [4.567, 5.699, 11.09], [3.226, 4.551, 9.227], [6.863, 2.955, 7.43], [2.055, 2.389, 6.756], [5.252, 2.31, 9.184], [1.818, 8.898, 13.178], [10.346, 6.828, 7.614], [1.585, 2.335, 8.314], [8.13, 5.674, 8.708], [0.682, 0.518, 12.154], [7.422, 0.994, 11.309], [6.089, 1.893, 11.772], [6.619, 6.899, 5.805], [10.27, 1.766, 11.707], [10.342, 1.754, 10.06], [6.693, 7.014, 10.537], [3.594, 10.123, 8.228], [2.75, 7.057, 5.968], [8.124, 4.827, 11.322], [3.833, 3.034, 11.232], [7.061, 10.032, 11.78], [6.418, 1.572, 5.228], [9.166, 7.465, 5.373], [8.732, 1.545, 12.086], [3.431, 10.082, 6.622], [10.021, 4.987, 5.863], [7.791, 7.989, 6.088], [2.642, 0.963, 6.258], [6.151, 4.342, 5.254], [6.517, 0.387, 7.572], [2.373, 9.01, 14.752], [3.428, 6.126, 13.789], [3.717, 9.663, 9.784], [4.855, 1.916, 10.704], [9.66, 3.036, 7.783], [7.978, 6.024, 10.347], [9.029, 7.041, 8.534], [10.364, 6.546, 6.003], [6.956, 3.012, 5.797], [6.589, 1.735, 8.458], [8.534, 3.008, 5.401], [9.867, 3.431, 6.208], [0.286, 3.178, 12.233], [5.182, 7.189, 10.976], [7.341, 9.453, 5.535], [7.428, 7.529, 23.503], [9.821, 9.278, 21.496], [4.621, 0.528, 23.451], [8.889, 2.214, 19.673], [7.099, 2.279, 21.692], [11.238, 0.525, 21.981], [7.428, 0.529, 23.503], [4.571, 9.279, 21.494], [1.743, 7.63, 18.059], [7.077, 3.135, 16.226], [3.262, 0.86, 19.232], [5.044, 2.197, 19.268], [9.776, 5.827, 19.352], [8.572, 9.278, 23.081], [11.074, 7.331, 19.783], [1.796, 2.424, 19.325], [5.986, 7.528, 21.976], [9.036, 4.985, 17.359], [4.217, 9.385, 19.491], [1.542, 7.871, 15.534], [9.476, 8.739, 17.827], [7.099, 5.778, 21.691], [4.57, 2.28, 21.494], [2.179, 0.525, 23.507], [4.57, 5.782, 21.494], [1.8, 2.301, 17.298], [9.869, 4.029, 23.455], [10.775, 4.035, 16.949], [3.324, 5.776, 23.081], [7.428, 4.029, 23.505], [1.849, 9.277, 21.693], [3.067, 7.783, 19.591], [8.573, 5.778, 23.082], [3.324, 2.276, 23.081], [11.125, 3.962, 19.866], [8.573, 2.277, 23.082], [2.178, 4.026, 23.509], [4.619, 4.028, 23.45], [6.842, 9.345, 17.277], [5.759, 8.004, 19.466], [9.82, 2.279, 21.497], [7.715, 8.868, 19.029], [1.514, 9.737, 17.74], [4.62, 7.529, 23.452], [11.236, 7.526, 21.982], [5.987, 4.029, 21.977], [11.111, 4.463, 15.126], [3.432, 3.583, 19.178], [8.907, 0.519, 16.337], [7.247, 4.262, 17.971], [1.848, 5.776, 21.695], [11.011, 0.885, 19.802], [9.863, 2.37, 17.965], [8.228, 6.996, 19.343], [1.848, 2.277, 21.696], [6.987, 1.102, 16.569], [7.061, 2.203, 18.555], [4.115, 9.425, 17.462], [2.18, 7.526, 23.506], [3.325, 9.275, 23.08], [11.236, 4.026, 21.982], [5.835, 4.047, 19.797], [9.869, 7.529, 23.456], [9.87, 0.527, 23.454], [5.754, 0.362, 19.908], [10.158, 10.582, 17.925], [5.988, 0.53, 21.978], [3.056, 0.594, 17.063], [7.098, 9.279, 21.691], [8.578, 0.201, 19.294], [9.82, 5.78, 21.496], [11.392, 5.724, 17.791], [1.33, 6.134, 14.09], [4.831, 1.655, 17.243], [3.381, 0.454, 12.711], [8.248, 4.849, 13.772], [8.706, 8.695, 15.471], [5.339, 7.636, 16.85], [6.17, 0.572, 14.873], [4.812, 3.744, 15.403], [5.866, 5.632, 17.634], [3.425, 6.689, 17.372], [5.374, 10.215, 13.172], [2.381, 10.516, 15.269], [8.453, 4.154, 19.692], [4.259, 5.653, 19.217], [10.398, 9.729, 9.351], [4.008, 8.607, 14.624]]}, "notes_on_the_results": {"known_limit": "Where our DFT code holds a lanthanide's 4f shell in the core, it uses pslibrary's PAW files with an added f projector. That projector was set by agreement with VASP, so a repeat in VASP isn't wholly independent. "}, "run_times": ["melt and quench of 2 cells with the learned potential PET-MAD, 64 runs (160 atoms): 2,707 to 10,926 s each on 4 vCPUs (AMD EPYC, Intel Xeon).", "r²SCAN relaxation in our DFT code, 126 runs (160 atoms): 123 to 1,698 s each on 16 vCPUs (AMD EPYC, Intel Xeon).", "HSE06 single point in our DFT code, 4 runs (160 atoms): 469 to 783 s each on 16 vCPUs (AMD EPYC, Intel Xeon)."]}